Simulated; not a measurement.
{"formula": "TiCoPdSn", "space_group": "I-4m2", "property": "Bader charges", "method": {"name": "r²SCAN, with Bader's analysis of the density", "program": "our DFT code", "known_error": "In our tests on over 100 crystals, our DFT code's and VASP's mean charges of an element differed by 0.01 e in the median, and by about 0.3 e at most, in perchlorates, where our DFT code's match a calculation with all the electrons."}, "notes": ["A Bader charge is not an oxidation state: in a salt it's usually smaller, and in an alloy it also counts how the atoms share the space.", "Our own script averages the atoms' charges, and gives any maximum of the density on a bond between two like atoms of a non-metal or metalloid to those atoms.", "Electrons between the atoms, as in an electride, count as an atom's unless the density has a maximum there.", "The values leave out spin–orbit coupling.", "The remaining notes are on the crystal's structure and ground state.", "r²SCAN puts the magnetic metals Cr, Fe and Co too low in energy beside many of their compounds, so one that has been made can seem unstable, most of all where that element is among its competing phases.", "r²SCAN can give a metal moments that are too large, or that the real one lacks, and can choose the wrong order."], "values": {"mean_charges_e": {"Ti": 1.38, "Co": -0.4, "Pd": -1.02, "Sn": 0.04}, "mean_basin_volumes_Å3": {"Ti": 10.3, "Co": 14.5, "Pd": 18.6, "Sn": 18.2}}, "structure": {"cell": {"a": 4.188, "c": 7.027}, "sites": [["Ti", "2a", 0, 0, 0], ["Co", "2c", 0, 0.5, 0.25], ["Pd", "2d", 0, 0.5, 0.75], ["Sn", "2b", 0, 0, 0.5]], "relaxed_in": "r²SCAN", "starting_structure": "a calculated one from the Alexandria database"}, "ground_state": {"method": "r²SCAN", "program": "our DFT code", "energy_above_hull_meV_per_atom": 94, "magnetic_order": "ferromagnetic"}, "run_times": {"this_property": ["Our DFT code, r²SCAN single point with Bader charges (4 atoms, 3,456 k-points, spin-polarised): 2.5 min on 4 vCPUs (Intel Xeon)."]}}